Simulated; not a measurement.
{"formula": "RhPt9Al2", "space_group": "P4/mmm", "property": "magnetic ground state among collinear orders", "method": {"name": "r²SCAN", "program": "dft", "known_error": "On metals with no moment on V to Ni or in an f shell in our tests, it told rightly whether a magnet has a net moment or is an antiferromagnet in 4 of 7, gave moments to 7 of 18 that have no magnetic order, and made weak magnets' moments several times too large. Its competing phases and elements may have used any of our builds. Put on one zero, their energies agreed within 0.13 meV per atom in nine of ten, but about one magnetic run in fifty ended in another state."}, "notes": ["The moments are spins alone, and a site's is that within a sphere whose radius is about 0.4 of its atom's shortest bond.", "A label such as Pt1 counts that element's sites, in the structure's order.", "The values with spin–orbit coupling rest on a further run, with no atom moved and the spins started along c. All the others leave it out.", "The magnetic orders were compared without spin–orbit coupling, which is strong on Rh, and can change which is lowest.", "r²SCAN can give a metal moments that are too large, or that the real one lacks, and can choose the wrong order."], "caution": "Some of these results are doubtful; see the notes after them.", "values": {"magnetic_order": "ferromagnetic", "kind_of_order_is_decided_in_this_method": false, "net_moment_μB_per_formula_unit": 2.33, "magnetisation_T": 0.15, "site_moments_μB": {"Rh": 1.01, "Pt1": 0.23, "Pt2": 0.06, "Pt3": 0.08, "Pt4": 0.22}, "spin_polarisation_at_fermi_level_percent": -19, "with_spin_orbit": {"sizes_of_spin_moments_μB": {"Rh": 0.8, "Pt": {"from": 0.04, "to": 0.16}}, "net_spin_moment_μB_per_formula_unit": 1.79}, "without_it_on_the_same_k_points": {"sizes_of_spin_moments_μB": {"Rh": 0.98, "Pt": {"from": 0.09, "to": 0.24}}, "net_spin_moment_μB_per_formula_unit": 2.53}, "list_of_orders": [{"order": "parallel spins", "energy_meV_per_magnetic_atom": 0}, {"order": "spins opposed in none of the Rh–Rh pairs at 3.90 Å and all at 11.69 Å", "energy_meV_per_magnetic_atom": 1.8}, {"order": "spins opposed in all of the Rh–Rh pairs at 3.90 Å and all at 11.69 Å", "energy_meV_per_magnetic_atom": 4.1}, {"order": "spins opposed in all of the Rh–Rh pairs at 3.90 Å and none at 11.69 Å", "energy_meV_per_magnetic_atom": 7.9}]}, "structure": {"cell": {"a": 3.905, "c": 11.678}, "sites": [["Rh", "1a", 0, 0, 0], ["Pt", "1c", 0.5, 0.5, 0], ["Pt", "2e", 0, 0.5, 0.5], ["Pt", "2h", 0.5, 0.5, 0.3348], ["Pt", "4i", 0, 0.5, 0.1695], ["Al", "2g", 0, 0, 0.3336]], "relaxed_in": "r²SCAN", "starting_structure": "a calculated one from the Alexandria database"}, "ground_state": {"method": "r²SCAN", "program": "dft", "energy_above_hull_meV_per_atom": 31}, "notes_on_the_results": {"notes": ["By their coarse meshes of k-points, the list's energies can be several meV off.", "The polarisation is averaged over about 0.1 eV, and is negative since it favours the minority spin.", "The magnetic order is undecided, since the lowest states are too close to rank with confidence. One of them has opposed spins and no net moment, and the values are for another.", "This is the lowest state found from eight collinear starts. The list's distances and energies, per Rh, are from rougher runs with fewer k-points, on the structure relaxed from parallel spins. With the two compared states relaxed and with the full k-points, the best other state (spins opposed in all of the pairs at 3.90 Å and all at 11.69 Å) lies 0.1 meV per Rh higher. The list leaves out further states, from +19.4 up."]}}